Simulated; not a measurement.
{"formula": "Hf3Ge2", "space_group": "P4/mbm", "property": "vacancy", "of": {"defect": "Ge vacancy", "charge": 0}, "method": {"name": "r²SCAN supercell, relaxed in a fixed cell", "program": "dft", "known_error": "In 25 pure metals the vacancy's energy was 0.3 eV from the measured one on average and up to 1.1 eV off; no alloy or metallic compound was checked, and of magnetic compounds only two oxides, whose O vacancies were 0.3 and 0.9 eV too high."}, "notes": ["It is in a supercell of 60 atoms that repeats every 10.1 Å.", "Its cell was run without spin, so no moment was looked for.", "In the compound the chemical potential of Ge is at most its element's, and wherever it is lower, the vacancy costs less by as much.", "The values leave out spin–orbit coupling."], "values": {"formation_energy_with_its_atom_put_in_its_element_eV": 3.43, "the_same_with_no_atom_moved_eV": 3.51, "element_as": "Ge (space group Fd-3m)", "change_of_net_moment_muB": null}, "structure": {"cell": {"a": 7.115, "c": 3.703}, "sites": [["Hf", "2a", 0, 0, 0], ["Hf", "4h", 0.1698, 0.6698, 0.5], ["Ge", "4g", 0.3692, 0.8692, 0]], "relaxed_in": "r²SCAN", "starting_structure": "a calculated one from the Materials Project"}, "ground_state": {"method": "r²SCAN", "program": "dft", "energy_above_hull_meV_per_atom": 0, "magnetic_order": "none"}, "notes_on_the_results": {"notes": ["Relaxing moves the nearest atoms: 1 Ge by 0.09 Å inwards; 8 Hf by 0.01 Å inwards on average.", "A learned potential (PET-OMat) gave DFT its first guess, and found no other low minimum by pushing the atoms around this vacancy."]}, "run_times": {"this_property": ["The learned potential PET-OMat, relaxations of a supercell with a vacancy (59 atoms, 1 defect position): 28 s on 16 vCPUs (Intel Xeon).", "r²SCAN relaxation in a fixed cell, 2 runs (3×3×3 k-mesh, 4 steps): 2.0 min (60 atoms) and 2.1 min (59 atoms) on 16 vCPUs (AMD EPYC).", "r²SCAN single point, 2 runs (10 atoms): 11 s (162 k-points) and 26 s (768 k-points) on 4 vCPUs (AMD EPYC).", "r²SCAN single point, 2 runs (59 atoms): 88 s (3×3×3 k-mesh) and 4.8 min (128 k-points) on 16 vCPUs (AMD EPYC).", "Together these used 2.9 vCPU-hours.", "Its runs, timed or not, include those on the perfect crystal, but not any shared ones behind its element's energy."]}}